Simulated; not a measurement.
{"formula": "SrNi2Sn2O7", "space_group": "I4/mmm", "property": "Mössbauer parameters", "of": {"nucleus": "119Sn"}, "method": {"name": "r²SCAN", "program": "dft", "known_error": "In our tests its isomer shifts missed 27 measured ones by 0.12 mm/s on average, and its splittings were typically a quarter off, and too large for tin(II)."}, "notes": ["Those differ slightly, which adds to the error of any difference between the runs, and can by itself fail a check.", "The parameters are for atoms at rest. Velocities are for the γ ray of 23.87 keV. They are calculated without the U, on the structure and in the magnetic order that r²SCAN+U gave. The splitting has the sign of eQVzz, for the excited level's tabulated quadrupole moment Q of −132 mb (Stone, IAEA, INDC(NDS)-0833, 2021).", "The hyperfine field rests on the calculated magnetic order, leaves out its orbital and dipolar parts, and isn't given as a value. At Sb in Pd₂MnSb it was 15% too large (Phys. Rev. C 13, OSTI 7362589).", "The isomer shift is against CaSnO₃ or SnO₂, from the density at the nucleus by a straight line that is fitted to the measured shifts of 27 sites. How well it ranks similar crystals hasn't been tested.", "Spin–orbit coupling is left out, which can move the gradients at and beside Sn. In our tests it moved some heavy elements' by next to nothing, and Bi's in Bi₂Se₃ by over half.", "The gradients are those of the magnetic state, whose order, uneven filling of the orbitals or slight distortion can give a site a gradient or an asymmetry that the structure's symmetry forbids.", "The remaining notes are on the crystal's structure and ground state.", "In our tests on oxides of divalent Mn or Ni, the gap in r²SCAN with a U was mostly too narrow, by up to 1.8 eV.", "r²SCAN+U can choose the wrong magnetic order, or give one to a crystal that really has none."], "structure": {"cell": {"a": 4.121, "c": 16.826}, "sites": [["Sr", "2a", 0, 0, 0], ["Ni", "4d", 0, 0.5, 0.25], ["Sn", "4e", 0, 0, 0.3818], ["O", "2b", 0, 0, 0.5], ["O", "4e", 0, 0, 0.2603], ["O", "8g", 0, 0.5, 0.1208]], "relaxed_in": "r²SCAN+U (U = 2.4 eV on Ni)", "starting_structure": "a calculated one from the Alexandria database"}, "values": {"sites": {"Sn": {"isomer_shift_mm_per_s": 0.05, "quadrupole_splitting_mm_per_s": 0.4, "Vzz_1e21_V_per_m2": -4.78, "asymmetry": 0.01, "Vzz_axis": "along c (towards a neighbouring O)", "contact_hyperfine_field_T": null}}}, "ground_state": {"method": "r²SCAN+U", "program": "dft", "energy_above_hull_meV_per_atom": 73, "magnetic_order": "antiferromagnetic"}, "notes_on_the_results": {"notes": ["At Sn the calculation gives a contact hyperfine field of zero.", "By Löwdin's projections, Sn's valence shell holds 0.77 s and 1.54 p electrons, of which the p orbital along the axis of Vzz holds 0.51 electrons, and the two across it 0.51 each on average. These counts move charge from anions to cations, so they compare only between sites with like neighbours, and to about 0.03 electron. In our tests an imbalance of under 0.2 electron followed the gradient poorly. In a few test crystals an s electron was worth about +3.6 mm/s of shift, and a p electron −0.4."]}, "run_times": {"this_property": ["r²SCAN single point (24 atoms, 36 k-points, spin-polarised): 18 s on 4 vCPUs (AMD EPYC).", "r²SCAN single point (24 atoms, 160 k-points, spin-polarised): 20 s on 16 vCPUs (AMD EPYC).", "r²SCAN single point with electric field gradients (24 atoms, 160 k-points, spin-polarised): 39 s on 16 vCPUs (AMD EPYC).", "r²SCAN single point (24 atoms, 160 k-points, spin-polarised): 48 s on 16 vCPUs (AMD EPYC).", "Together these used 30 vCPU-minutes."]}}